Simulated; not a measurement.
{"formula": "Hg4CdSe5", "space_group": "P3m1", "property": "Bader charges", "method": {"name": "r²SCAN+rVV10, with Bader's analysis of the density", "program": "our DFT code", "known_error": "In our tests on over 100 crystals, our DFT code's and VASP's mean charges of an element differed by 0.01 e in the median, and by about 0.3 e at most, in perchlorates, where our DFT code's match a calculation with all the electrons."}, "notes": ["Sites are numbered by element in the order of the structure's list, and are given only where an element's atoms differ by 0.05 e or more.", "A Bader charge is not an oxidation state: in a salt it's usually smaller, and in an alloy it also counts how the atoms share the space.", "Our own script averages the atoms' charges, and gives any maximum of the density on a bond between two like atoms of a non-metal or metalloid to those atoms.", "Electrons between the atoms, as in an electride, count as an atom's unless the density has a maximum there.", "The values leave out spin–orbit coupling."], "caution": "The crystal's structure or ground state is in some doubt; see the notes after the results.", "structure": {"cell": {"a": 4.338, "c": 35.472}, "sites": [["Hg", "1a", 0, 0, 0], ["Hg", "1a", 0, 0, 0.1991], ["Hg", "1a", 0, 0, 0.398], ["Hg", "1a", 0, 0, 0.5985], ["Hg", "1a", 0, 0, 0.7992], ["Hg", "1b", "1/3", "2/3", 0.4982], ["Hg", "1b", "1/3", "2/3", 0.6989], ["Hg", "1b", "1/3", "2/3", 0.8995], ["Cd", "1b", "1/3", "2/3", 0.0991], ["Cd", "1b", "1/3", "2/3", 0.2981], ["Se", "1a", 0, 0, 0.0752], ["Se", "1a", 0, 0, 0.2743], ["Se", "1a", 0, 0, 0.4732], ["Se", "1a", 0, 0, 0.6737], ["Se", "1a", 0, 0, 0.8744], ["Se", "1b", "1/3", "2/3", 0.1739], ["Se", "1b", "1/3", "2/3", 0.3729], ["Se", "1b", "1/3", "2/3", 0.5734], ["Se", "1b", "1/3", "2/3", 0.774], ["Se", "1b", "1/3", "2/3", 0.9747]], "relaxed_in": "r²SCAN+rVV10", "starting_structure": "a calculated one from the Alexandria database"}, "values": {"mean_charges_e": {"Hg": 0.44, "Cd": 0.81, "Se": -0.51}, "charges_of_unlike_sites_e": {"Se1": -0.72, "Se2": -0.72, "Se3": -0.43, "Se4": -0.43, "Se5": -0.43, "Se6": -0.54, "Se7": -0.53, "Se8": -0.43, "Se9": -0.43, "Se10": -0.44}, "mean_basin_volumes_Å3": {"Hg": 27.2, "Cd": 22.4, "Se": 31.6}}, "ground_state": {"method": "r²SCAN+rVV10", "program": "our DFT code", "energy_above_hull_meV_per_atom": 25, "magnetic_order": "none"}, "notes_on_the_results": {"notes": ["The remaining notes are on the crystal's structure and ground state.", "The ground state's bands, in r²SCAN+rVV10, touch or overlap only slightly, and that functional can close a real gap."]}, "run_times": {"this_property": ["Our DFT code, r²SCAN+rVV10 single point with Bader charges (20 atoms, 225 k-points): 60 s on 16 vCPUs (AMD EPYC)."]}}